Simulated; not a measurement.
{"formula": "KNa2ScCl6", "space_group": "R3", "property": "relaxed structure and formation energy", "method": {"name": "r²SCAN+rVV10", "program": "dft"}, "notes": ["A learned potential took the relaxation's first steps, and DFT finished it. No distortion of lower symmetry was looked for, except any that an order of spins or orbitals brings, so the crystal may be unstable against one.", "The hull is built from a list of measured and predicted phases of these elements, in the same method. Most of those were relaxed by a learned potential and then loosely by DFT, which in a few left the potential's cell as it was.", "In our tests the cohesive energies of 22 transition metals missed by 0.4 eV per atom on average, and a compound carries its elements' errors in proportion.", "A label such as Na1 counts that element's sites, in the structure's order.", "The formation energy is relative to bcc K, bcc Na, hcp Sc (ferromagnetic in r²SCAN+rVV10, unlike the real metal; the moments lower that metal by about 40 meV per Sc atom) and Cl₂ molecules.", "Our list of phases has no other structure of this formula, so none was compared.", "The gap of a halide in r²SCAN+rVV10 is typically 25 to 35% too narrow, by our tests."], "structure": {"cell": {"a": 6.928, "c": 18.818}, "sites": [["K", "3a", 0, 0, 0], ["Na", "3a", 0, 0, 0.1953], ["Na", "3a", 0, 0, 0.7115], ["Sc", "3a", 0, 0, 0.5171], ["Cl", "9b", 0.0344, 0.3581, 0.1118], ["Cl", "9b", 0.0724, 0.7052, 0.2669]], "relaxed_in": "r²SCAN+rVV10", "before_relaxation": {"source": "a calculated one from the Alexandria database", "space_group": "R3", "cell": {"a": 7.09, "c": 19.221}, "sites": [["K", "3a", 0, 0, 0], ["Na", "3a", 0, 0, 0.1986], ["Na", "3a", 0, 0, 0.7128], ["Sc", "3a", 0, 0, 0.5165], ["Cl", "9b", 0.0389, 0.3614, 0.113], ["Cl", "9b", 0.0726, 0.6979, 0.2654]]}}, "values": {"formation_energy_eV_per_atom": -2.32, "energy_above_hull_meV_per_atom": 31, "cohesive_energy_eV_per_atom": 3.85, "band_gap_eV": 4.62, "gap_is_direct": true, "least_direct_gap_eV": 4.62, "density_g_per_cm3": 2.18, "volume_Å3_per_atom": 26.08, "magnetic_order": "none", "dimensions_of_bonding": 3, "is_polar": true, "nearest_neighbours_Å": {"Sc–Cl": 2.5, "Na–Cl": 2.69, "K–Cl": 2.98}, "neighbours": {"K": "6 Cl (3 at 2.98 and 3 at 3.17 Å) [KCl₆ octahedron, angles 81 to 104°]", "Na1": "6 Cl (3 at 2.69 and 3 at 2.84 Å) [NaCl₆ octahedron, angles 76 to 97°]", "Na2": "6 Cl (3 at 2.77 and 3 at 2.86 Å) [NaCl₆ octahedron, angles 72 to 101°]", "Sc": "6 Cl at 2.50 Å [ScCl₆ octahedron, angles 85 to 95°]", "Cl1": "1 Sc at 2.50 Å, 2 Na at 2.77 and 2.84 Å and 1 K at 3.17 Å", "Cl2": "1 Sc at 2.50 Å, 2 Na at 2.69 and 2.86 Å and 1 K at 2.98 Å"}, "shortest_distances_of_other_pairs_Å": {"Na–Sc": 3.66, "K–Na": 3.68}, "lowest_mixture_of_other_formulas": [{"formula": "Na3ScCl6", "space_group": "P2_1/c", "share_of_atoms": 0.5, "formation_energy_eV_per_atom": -2.299, "structure_is_from": "the Materials Project"}, {"formula": "K2NaScCl6", "space_group": "P2_1/c", "share_of_atoms": 0.5, "formation_energy_eV_per_atom": -2.405, "structure_is_from": "OQMD"}], "energy_above_that_mixture_meV_per_atom": 31}, "notes_on_the_results": {"notes": ["Through its 6 Cl, Na1 shares edges with 3 Sc, and corners with 6 Na (Na–Cl–Na 122 to 143°). Through its 6 Cl, Na2 shares a face with 1 Sc, and corners with 6 Na (Na–Cl–Na 122 to 143°) and 3 Sc. Through its 6 Cl, Sc shares a face with 1 Na, edges with 3 Na, and corners with 3 Na. That count leaves out K.", "No moments survive from a start with parallel spins.", "The band gap is direct, at a point near k = (0.46, −0.16, 0.49). The conduction bands are as low at Γ, to within 0.01 eV. Here k is in the reciprocal axes of the conventional cell."], "on_the_method": {"known_error": "On compounds with a large volume per atom in our tests, it missed measured formation enthalpies by 0.06 eV per atom and volumes by 1.7% on average. Its competing phases and elements may have used any of our builds. Put on one zero, their energies agreed within 0.13 meV per atom in nine of ten, but about one magnetic run in fifty ended in another state."}}, "run_times": {"relaxation_and_ground_state": ["The learned potential PET-MAD, first guess at the structure, which DFT may not use (10 atoms): 14 s on 4 vCPUs (AMD EPYC).", "r²SCAN+rVV10 single point, 2 runs (10 atoms): 15 s (162 k-points) and 27 s (50 k-points, spin-polarised) on 4 vCPUs (Intel Xeon).", "r²SCAN+rVV10 relaxation (10 atoms, 50 k-points, 6 steps): 8 s on 16 vCPUs (Intel Xeon).", "r²SCAN+rVV10 single point with band energies, 2 runs (10 atoms, 50 k-points): 12 s (bands at 15 k-points) and 21 s (bands at 41 k-points) on 4 vCPUs (Intel Xeon).", "r²SCAN+rVV10 single point with band energies (10 atoms, 50 k-points, bands at 49 k-points): 9 s on 16 vCPUs (Intel Xeon).", "Together these used 10 vCPU-minutes."]}}